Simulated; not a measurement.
{"formula": "Mn2Fe3Nb(PO4)6", "space_group": "R3", "property": "electric field gradients and quadrupole couplings", "method": {"name": "r²SCAN+U (U = 1.7 eV on Mn and 2.5 eV on Fe)", "program": "dft", "known_error": "In our tests on 74 crystals, none a known magnet or with a U, 83 quadrupole couplings lay typically 10% from the measured ones, but small ones can be far off, and in four salts with nearly degenerate d orbitals Fe's Mössbauer splittings were mostly 1.6 to 3 times too large."}, "notes": ["The gradients are for atoms at rest. Vzz is the tensor's principal value of largest size. A coupling is the size of eQVzz/h, for the isotope's tabulated quadrupole moment Q (Stone, IAEA, INDC(NDS)-0833, 2021). A site's number counts its element's sites in the structure's order.", "The gradients are those of the magnetic state, whose order, uneven filling of the orbitals or slight distortion can give a site a gradient or an asymmetry that the structure's symmetry forbids. Where it makes a site's atoms differ, the largest is given. An NQR line leaves out the hyperfine field of that order, which would split it.", "The remaining notes are on the crystal's structure and ground state.", "In our tests on oxides, the gap in r²SCAN with a U missed measured ones by 0.5 eV on average, and was about as often too wide as too narrow.", "r²SCAN+U can choose the wrong magnetic order, or give one to a crystal that really has none."], "structure": {"cell": {"a": 8.616, "c": 21.07}, "sites": [["Mn", "3a", 0, 0, -0.0003], ["Mn", "3a", 0, 0, 0.4959], ["Fe", "3a", 0, 0, 0.1423], ["Fe", "3a", 0, 0, 0.3503], ["Fe", "3a", 0, 0, 0.6398], ["Nb", "3a", 0, 0, 0.8508], ["P", "9b", 0.0035, 0.7105, 0.2457], ["P", "9b", 0.0362, 0.369, 0.4093], ["O", "9b", 0.0073, 0.1917, 0.8026], ["O", "9b", 0.0116, 0.8307, 0.9154], ["O", "9b", 0.0249, 0.1877, 0.4189], ["O", "9b", 0.1394, 0.6729, 0.9729], ["O", "9b", 0.1378, 0.4693, 0.351], ["O", "9b", 0.1427, 0.6751, 0.8525], ["O", "9b", 0.166, 0.4839, 0.7403], ["O", "9b", 0.1695, 0.6893, 0.24]], "relaxed_in": "r²SCAN+U (U = 1.7 eV on Mn and 2.5 eV on Fe)", "starting_structure": "a calculated one from the Materials Project"}, "values": {"sites": {"Mn1": {"Vzz_1e21_V_per_m2": -3.28, "asymmetry": 0.0, "isotope": "55Mn", "quadrupole_coupling_size_MHz": 26.2, "highest_NQR_line_MHz": 7.86}, "Mn2": {"Vzz_1e21_V_per_m2": -3.57, "asymmetry": 0.0, "isotope": "55Mn", "quadrupole_coupling_size_MHz": 28.5, "highest_NQR_line_MHz": 8.54}, "Fe1": {"Vzz_1e21_V_per_m2": 1.51, "asymmetry": 0.0}, "Fe2": {"Vzz_1e21_V_per_m2": 1.2, "asymmetry": 0.0}, "Fe3": {"Vzz_1e21_V_per_m2": 1.34, "asymmetry": 0.0}, "Nb": {"Vzz_1e21_V_per_m2": -1.1, "asymmetry": 0.0, "Vzz_axis": "along c", "isotope": "93Nb", "quadrupole_coupling_size_MHz": 8.54, "highest_NQR_line_MHz": 1.42}, "P1": {"Vzz_1e21_V_per_m2": 2.84, "asymmetry": 0.3}, "P2": {"Vzz_1e21_V_per_m2": 3.87, "asymmetry": 0.32}, "O1": {"Vzz_1e21_V_per_m2": 9.14, "asymmetry": 0.08, "isotope": "17O", "quadrupole_coupling_size_MHz": 5.66, "highest_NQR_line_MHz": 1.7}, "O2": {"Vzz_1e21_V_per_m2": 9.27, "asymmetry": 0.49, "isotope": "17O", "quadrupole_coupling_size_MHz": 5.74, "highest_NQR_line_MHz": 1.65}, "O3": {"Vzz_1e21_V_per_m2": 9.32, "asymmetry": 0.68, "isotope": "17O", "quadrupole_coupling_size_MHz": 5.77, "highest_NQR_line_MHz": 1.61}, "O4": {"Vzz_1e21_V_per_m2": 10.2, "asymmetry": 0.14, "isotope": "17O", "quadrupole_coupling_size_MHz": 6.34, "highest_NQR_line_MHz": 1.89}, "O5": {"Vzz_1e21_V_per_m2": 10.2, "asymmetry": 0.19, "isotope": "17O", "quadrupole_coupling_size_MHz": 6.32, "highest_NQR_line_MHz": 1.88}, "O6": {"Vzz_1e21_V_per_m2": 10.0, "asymmetry": 0.11, "isotope": "17O", "quadrupole_coupling_size_MHz": 6.2, "highest_NQR_line_MHz": 1.86}, "O7": {"Vzz_1e21_V_per_m2": 9.45, "asymmetry": 0.68, "isotope": "17O", "quadrupole_coupling_size_MHz": 5.85, "highest_NQR_line_MHz": 1.63}, "O8": {"Vzz_1e21_V_per_m2": 9.44, "asymmetry": 0.58, "isotope": "17O", "quadrupole_coupling_size_MHz": 5.84, "highest_NQR_line_MHz": 1.66}}}, "ground_state": {"method": "r²SCAN+U", "program": "dft", "energy_above_hull_meV_per_atom": 7, "magnetic_order": "ferrimagnetic"}, "notes_on_the_results": {"notes": ["By Löwdin's projections, Nb's d orbitals hold 2.91 electrons, and dxy + dx²−y² − (dxz + dyz)/2 − dz² is +0.03, with z along the axis of Vzz. These counts move charge from anions to cations, so they compare only between sites with like neighbours, and to about 0.03 electron. A positive imbalance makes Vzz more positive, but uneven p orbitals, which aren't counted, often outweigh it."]}, "run_times": {"this_property": ["r²SCAN+U single point with electric field gradients (36 atoms, 98 k-points, spin-polarised): 82 s on 16 vCPUs (AMD EPYC).", "r²SCAN+U single point (36 atoms, 98 k-points, spin-polarised): 85 s on 16 vCPUs (AMD EPYC).", "Together these used 45 vCPU-minutes."]}}